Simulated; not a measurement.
{"formula": "CaO", "space_group": "Fm-3m", "property": "the optical frequencies, with the atoms that move in each", "method": {"name": "lattice dynamics at Γ, starting from the crystal as relaxed in PBE", "program": "our DFT code", "run_in": "PBE", "as_run": ["Our DFT code calculated the vibrations at Γ by perturbation theory in PBE, for the relaxed crystal."], "in_general": "The harmonic frequencies at the zone centre of the primitive cell are calculated in the ground state's own method and magnetic order, for a metal or an insulator. They leave out the longitudinal shift, anharmonicity and the rest of the zone, so they can't show that a crystal is stable. Against 15 or more crystals' measurements, r²SCAN's and HSE06's highest frequency was typically 2 or 3% off, more if soft. Our DFT code gives the force constants, or VASP the forces on displaced atoms, from which our own scripts take them. The scripts impose the crystal's symmetry and the acoustic sum rule, and find the modes."}, "notes": ["Our DFT code calculated the vibrations at Γ by perturbation theory in PBE, for the relaxed crystal."], "structure": {"cell": {"a": 4.831}, "sites": [["Ca", "4a", 0, 0, 0], ["O", "4b", 0.5, 0.5, 0.5]], "relaxed_in": "PBE", "starting_structure": "a measured one from the Crystallography Open Database"}, "values": {"lowest_optical_vibration_at_Γ_in_cm⁻¹": 255, "highest_vibration_at_Γ_without_the_longitudinal_shift_in_cm⁻¹": 255}, "notes_on_the_results": {"notes": ["Optical vibrations at Γ in cm⁻¹: 255 (×3). Its kinetic energy is 71% O and 29% Ca. In a polar crystal these are the transverse frequencies.", "Each element's frequency in cm⁻¹, if one of its atoms moved in every primitive cell, all in step, with the other atoms held, as a root mean square over sites and directions: Ca 136 and O 216. That leaves out the forces between an atom and its own copies, the nearest 3.4 Å away, so an atom that moved alone could be far faster. The root mean square of all the frequencies at Γ, with the three acoustic ones as zero, is 180 cm⁻¹."]}, "run_times": {"this_calculation": ["Our DFT code, PBE DFPT Γ-point phonons with their ground state (2 atoms, 7×7×7 k-mesh): 2 s on 4 vCPUs (Intel Xeon)."]}}